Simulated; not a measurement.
{"formula": "InVMo2O8", "space_group": "P-3m1", "property": "electric field gradients and quadrupole couplings", "method": {"name": "r²SCAN+U (U = 1 eV on V and 2.7 eV on Mo)", "program": "dft", "known_error": "In our tests on 74 crystals, none a known magnet or with a U, 83 quadrupole couplings lay typically 10% from the measured ones, but small ones can be far off, and in four salts with nearly degenerate d orbitals Fe's Mössbauer splittings were mostly 1.6 to 3 times too large."}, "notes": ["The gradients are for atoms at rest. Vzz is the tensor's principal value of largest size. A coupling is the size of eQVzz/h, for the isotope's tabulated quadrupole moment Q (Stone, IAEA, INDC(NDS)-0833, 2021). A site's number counts its element's sites in the structure's order.", "Spin–orbit coupling is left out, which can move the gradients at and beside In. In our tests it moved some heavy elements' by next to nothing, and Bi's in Bi₂Se₃ by over half.", "The gradients are those of the magnetic state, whose order, uneven filling of the orbitals or slight distortion can give a site a gradient or an asymmetry that the structure's symmetry forbids. Where it makes a site's atoms differ, the largest is given. An NQR line leaves out the hyperfine field of that order, which would split it.", "The remaining notes are on the crystal's structure and ground state.", "In our tests on oxides, the gap in r²SCAN with a U missed measured ones by 0.5 eV on average, and was about as often too wide as too narrow.", "r²SCAN+U can choose the wrong magnetic order, or give one to a crystal that really has none."], "caution": "The crystal's structure or ground state is in some doubt; see the notes after the results.", "structure": {"cell": {"a": 5.702, "c": 7.234}, "sites": [["In", "1a", 0, 0, 0], ["V", "1b", 0, 0, 0.5], ["Mo", "2d", "1/3", "2/3", 0.2598], ["O", "2d", "1/3", "2/3", 0.0218], ["O", "6i", 0.162, 0.838, 0.3374]], "relaxed_in": "r²SCAN+U (U = 1 eV on V and 2.7 eV on Mo)", "starting_structure": "a calculated one from the Open Quantum Materials Database"}, "values": {"sites": {"In": {"Vzz_1e21_V_per_m2": -4.3, "asymmetry": 0.03, "Vzz_axis": "along c", "isotope": "115In", "quadrupole_coupling_size_MHz": 80.2, "highest_NQR_line_MHz": 13.4}, "V": {"Vzz_1e21_V_per_m2": 7.63, "asymmetry": 0.29, "isotope": "51V", "quadrupole_coupling_size_MHz": 9.59, "highest_NQR_line_MHz": 2.04}, "Mo": {"Vzz_1e21_V_per_m2": 2.58, "asymmetry": 0.05, "isotope": "95Mo", "quadrupole_coupling_size_MHz": 1.37, "highest_NQR_line_MHz": 0.411}, "O1": {"Vzz_1e21_V_per_m2": 0.58, "asymmetry": 0.12, "isotope": "17O", "quadrupole_coupling_size_MHz": 0.36, "highest_NQR_line_MHz": 0.108}, "O2": {"Vzz_1e21_V_per_m2": 3.63, "asymmetry": 0.04, "isotope": "17O", "quadrupole_coupling_size_MHz": 2.24, "highest_NQR_line_MHz": 0.673}}}, "ground_state": {"method": "r²SCAN+U", "program": "dft", "energy_above_hull_meV_per_atom": 193, "magnetic_order": "antiferromagnetic"}, "notes_on_the_results": {"notes": ["By Löwdin's projections, In's p orbital along the axis of Vzz holds 0.24 electrons, and the two across it 0.17 each on average. These counts move charge from anions to cations, so they compare only between sites with like neighbours, and to about 0.03 electron. In our tests an imbalance of under 0.2 electron followed the gradient poorly.", "The remaining notes are on the crystal's structure and ground state.", "In its magnetic order, a distortion shifts atoms by up to 0.02 Å, which is averaged out in the structure that is given.", "The electrons with a U may settle in several states, and this is the lowest that a search found in this cell."]}, "run_times": {"this_property": ["r²SCAN+U single point with electric field gradients (24 atoms, 144 k-points, spin-polarised): 36 s on 16 vCPUs (AMD EPYC).", "r²SCAN+U single point (24 atoms, 144 k-points, spin-polarised): 57 s on 16 vCPUs (AMD EPYC).", "Together these used 25 vCPU-minutes."]}}